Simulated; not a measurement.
{"formula": "RbPo", "space_group": "Pbam", "property": "effective masses", "method": {"name": "r²SCAN+rVV10 without spin–orbit coupling or phonons, as the bare bands' conductivity masses, averaged over each edge's carriers at 300 K", "program": "The DFT code and BoltzTraP2 26.3.1", "known_error": "Without spin–orbit coupling, masses in compounds of Tl, Pb, Bi, Po or At can be far off, and in our tests on two lead chalcogenides were about four times the measured ones or more."}, "notes": ["A carrier's mass is the harmonic mean over directions.", "The distance to the next band is the least at one k-point, among the states within 0.1 eV of the edge.", "Spin–orbit coupling on its heavy atoms can change the masses markedly.", "Coordinates of k are in the reciprocal axes of the conventional cell.", "The remaining notes are on the crystal's structure and ground state.", "Nearly all the compounds of Po from which the hull is built are copies of like elements' compounds, so a missing competing phase is likelier than usual.", "The ground state's two gaps alone don't show whether spin–orbit coupling has inverted the bands.", "Without spin–orbit coupling, the gap in r²SCAN+rVV10 of a compound of Pb, Bi or Po can be far wider than the real one, as it is in PbTe and Bi₂Te₃.", "With spin–orbit coupling a gap in r²SCAN+rVV10 is usually too narrow, unless the bands are inverted, so it needn't be nearer the real one than the gap without."], "values": {"electron_mass_mₑ": 0.64, "electron_masses_by_direction_mₑ": {"along a": 0.37, "along b": 0.72, "along c": 1.8}, "electron_density_of_states_mass_mₑ": 1.5, "effective_density_of_conduction_states_at_300_K_per_cm3": 4.5e+19, "conduction_bottom_at": "near k = (0.19, 0, 0)", "distance_to_the_next_conduction_band_eV": 0.0, "hole_mass_mₑ": 0.54, "hole_masses_by_direction_mₑ": {"along c": 0.3, "along b": 0.79, "along a": 1.1}, "hole_density_of_states_mass_mₑ": 0.63, "effective_density_of_valence_states_at_300_K_per_cm3": 1.3e+19, "valence_top_at": "Γ", "distance_to_the_next_valence_band_eV": 0.38}, "structure": {"cell": {"a": 5.79, "b": 11.145, "c": 5.052}, "sites": [["Rb", "4g", 0.1773, 0.1305, 0], ["Po", "4h", 0.1527, 0.388, 0.5]], "relaxed_in": "r²SCAN+rVV10", "starting_structure": "a guess, made by putting other elements into another crystal's structure, with its cell estimated from like compounds, by learned potentials and a fit to DFT's volumes"}, "ground_state": {"method": "r²SCAN+rVV10", "program": "dft", "energy_above_hull_meV_per_atom": 0, "magnetic_order": "none"}, "run_times": {"this_property": ["r²SCAN+rVV10 single point with band energies, 2 runs (8 atoms, 64 k-points): 26 s (bands at 1 k-point) and 42 s (bands at 40 k-points) on 4 vCPUs (Intel Xeon).", "r²SCAN+rVV10 single point with band energies, 5 runs (8 atoms, 64 k-points): from 34 s (bands at 249 k-points) to 51 s (bands at 320 k-points) on 16 vCPUs (Intel Xeon), summing to 3.3 min.", "BoltzTraP2, band interpolation and Boltzmann transport (8 atoms, 6 bands, 744 irreducible k-points): 15 s on 4 vCPUs (AMD EPYC).", "Together these used 59 vCPU-minutes."]}}